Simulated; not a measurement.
{"property": "migration barrier, by several methods", "host": "La2O3", "host_structure": "hexagonal", "defect": "interstitial N", "charge": 3, "unpaired_electrons": 0, "definition": "The highest point of the lowest path that was found on which the guest can travel without end in at least one direction, counted from the defect's lowest form (a form is a relaxed local minimum), at a fixed charge and spin. As for diffusion in equilibrium, the path needn't pass through that form, though a guest that starts there has to get out of it first. The guest may take a host atom's site while that atom stays beside it (within 3.3 Å for the lowest form, unless the path has a lower one, and about 4.7 Å on the way, or 0.3 Å more in the larger cell). It leaves out the energy to form the defect, and any trapping at others. That path is r²SCAN's, for travel within the (0 0 1) plane. A rough first look in r²SCAN tried the charges +3, +1, −1 and −3. This one was taken as the lowest of those over part of the gap. It needn't be the stable one at a given Fermi level.", "in_every_method": "The structures are r²SCAN's, in fixed supercells on the host's r²SCAN lattice, and the other methods' values are at those. A method shares the doubts of those that it builds on. There is no zero-point, thermal or spin–orbit term, and the two functionals have no added dispersion term. The values are for supercells with no spin polarisation, and a state with opposite moments on two parts of the defect can be lower. A charged cell has a uniform background, and no correction, which would nearly cancel in a barrier.", "check_against_measurements": "The only measured barriers of interstitials in oxides were of H, Li and He in TiO₂, SnO₂ and In₂O₃. The methods agreed far better with each other than with those. The search can miss a lower form or path, which no later method would mend, and a measured barrier can include trapping or be along a harder direction.", "methods": [{"method": "r²SCAN", "program": "dft", "how": "Plane-wave PAW DFT, on the host's r²SCAN lattice, with the supercell fixed and all atoms free. Forms were relaxed from many starts and joined by climbing-image elastic bands, in r²SCAN at 420 eV, in 90 sites with one mean-value k-point. The search then went on from its low forms and hops in 240 sites with the Γ point. In all it took 130 relaxations and 82 bands in r²SCAN. r²SCAN's barrier is from single points on the deciding structures, at 520 eV with one mean-value k-point. Those runs were made earlier, and aren't among the times below.", "known_error": "It missed 5 measured barriers in oxides by 0.42 eV on average (at worst 1.16 too low).", "barrier_eV": 0.56}, {"method": "HSE06", "program": "dft", "how": "r²SCAN's value, plus the change from r²SCAN to HSE06 in self-consistent single points, in 90 sites at 520 eV with one mean-value k-point.", "known_error": "It missed 5 measured barriers in oxides by 0.44 eV on average (at worst 1.17 too low).", "barrier_eV": 0.42}, {"method": "RPA+ on r²SCAN's orbitals", "program": "dft", "how": "r²SCAN's value, plus the change from r²SCAN to exact exchange with random-phase correlation and a local short-range correction, evaluated once on r²SCAN's orbitals. That is for the whole cell of 90 sites at 500 eV, without the cores' correlation, at the one k-point (½, ½, 0).", "known_error": "It missed 5 measured barriers in oxides by 0.47 eV on average (at worst 1.16 too low). Another k-point moved its change by up to 0.24 eV in a test with a small gap, and by 0.03 or less in four others.", "barrier_eV": 0.49, "each_run_with_its_scf": ["34.6 minutes on 32 vCPUs, with 26 GiB", "34.5 minutes on 32 vCPUs, with 27 GiB"]}, {"method": "RPA+ on HSE06's orbitals", "program": "dft", "how": "HSE06's value, plus the change from HSE06 to exact exchange with random-phase correlation and a local short-range correction, evaluated once on HSE06's orbitals. That is for the whole cell of 90 sites at 500 eV, without the cores' correlation, at the one k-point (½, ½, 0).", "known_error": "It missed 5 measured barriers in oxides by 0.47 eV on average (at worst 1.16 too low). Other k-points moved its change by up to 0.05 eV in five hops in Si and Ge.", "barrier_eV": 0.49, "each_run_with_its_scf": ["52.6 minutes on 32 vCPUs, with 42 GiB", "36.1 minutes on 32 vCPUs, with 42 GiB"]}, {"method": "CCSD(T) embedded in RPA+", "program": "dft", "how": "The value in RPA+ on HSE06's orbitals, plus the change when coupled cluster with singles, doubles and perturbative triples replaces it for 58 electrons on and around 1 N, 3 O and 4 La, in the same cell and at the same k-point. It keeps about 8 to 11 virtual natural orbitals for each occupied one, with an MP2 correction for more. The rest of the crystal stays in RPA+.", "known_error": "It missed 5 measured barriers in oxides by 0.46 eV on average (at worst 1.13 too low). A larger region or more virtual orbitals moved it by up to 0.03 eV in five simple closed-shell hops.", "barrier_eV": 0.46, "each_run_with_its_scf_and_rpa": ["77.9 minutes on 32 vCPUs, with 42 GiB", "97.7 minutes on 32 vCPUs, with 42 GiB"]}], "warnings_in_those_runs": {"correlation_precision": "With these settings, the correlated method runs partly below double precision."}, "structures": {"about": "r²SCAN's places in the smaller cell, in Å, of the atoms near the change, at the minimum and then at the saddle, where like atoms are paired by nearness. The saddle needn't lie beside the minimum, so the arrows needn't show a single hop, and an atom's periodic image may be nearer to the guest than the place that is shown. A star marks CCSD(T)'s region.", "unit_cell_ang": [[3.936, 0.0, 0.0], [-1.968, 3.408, 0.0], [0.0, 0.0, 6.124]], "supercell_ang": [[-5.904, 10.225, 0.0], [-5.904, -10.225, 0.0], [0.0, 6.817, 12.248]], "atoms": ["N* 0.00 0.00 0.00 → -0.34 0.52 0.17", "O* 0.33 -1.02 -0.70 → 0.22 -0.44 -0.63", "O* -1.47 2.04 -0.95 → -1.19 1.62 -0.72", "O* -1.05 -0.23 0.68 → -1.33 -0.10 0.88", "La* -1.67 -0.02 -2.13 → -1.65 -0.25 -2.17", "La* -3.40 3.30 -1.56 → -3.36 3.25 -1.56", "La* 0.56 3.22 -1.56 → 0.61 3.27 -1.55", "La* -1.40 2.23 1.57 → -1.36 2.29 1.80", "La 2.64 -0.10 -1.58 → 2.61 -0.10 -1.56", "O 2.51 -0.26 0.94 → 2.56 -0.20 0.92", "La 0.83 -1.46 2.11 → 0.73 -1.34 1.86", "La 0.58 -3.58 -1.57 → 0.57 -3.63 -1.62", "O 0.64 -3.43 0.89 → 0.61 -3.39 0.76", "O -3.37 3.28 0.88 → -3.26 3.25 0.84", "O 0.56 3.27 0.86 → 0.54 3.33 0.91", "O 0.59 0.99 -3.06 → 0.61 1.03 -3.22", "O -3.51 1.05 -3.07 → -3.43 1.07 -3.03", "O 0.57 1.00 3.05 → 0.61 1.02 3.11", "O -1.33 -2.38 -3.01 → -1.33 -2.48 -2.99", "O -1.37 4.38 -3.09 → -1.37 4.16 -2.95"]}, "run_times": ["r²SCAN single point, in the DFT code, 2 runs (91 atoms): 12 to 14 s each on 16 vCPUs (AMD EPYC).", "HSE06 single point, in the DFT code, 2 runs (91 atoms): 73 to 80 s each on 16 vCPUs (AMD EPYC).", "RPA+ single point on r²SCAN's orbitals, in the DFT code, 2 runs (91 atoms): 2,071 to 2,075 s each on 32 vCPUs (AMD EPYC).", "RPA+ single point on HSE06's orbitals, in the DFT code, 2 runs (91 atoms): 2,169 to 3,156 s each on 32 vCPUs (AMD EPYC).", "CCSD(T) within RPA+ single point on HSE06's orbitals, in the DFT code, 2 runs (91 atoms): 4,676 to 5,861 s each on 32 vCPUs (AMD EPYC)."]}